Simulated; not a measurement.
{"formula": "BaYCuSe3", "space_group": "Cmcm", "property": "point defect", "of": {"defect": "N on Se's site", "site": ["Se", "4c", 0, 0.9321, 0.25]}, "method": {"name": "r²SCAN+rVV10 supercell at one k-point, searched from several starting structures in PBEsol, corrected for its size, and set against HSE06's band edges", "program": "VASP 6.6.1, with our DFT code for the band edges and the permittivity, and pydefect 0.10.1 for the correction", "known_error": "Twenty-four acceptors' levels were 0.26 eV from measured ones on average, and mostly too deep, and localised holes were up to 0.8 eV too deep; formation energies were 0.5 eV off for Schottky and Frenkel pairs, nearly all in halides, and a like calculation of neutral oxygen vacancies was 0.8 eV off."}, "notes": ["Charges from +1 to −1 were calculated, in a supercell of 60 atoms whose images lie 10.6 Å apart. There, at one mean-value k-point, away from Γ, VASP relaxed eleven defect structures with PBEsol, and then, with r²SCAN+rVV10, the best at each charge that the defect held. A relaxation stops, often at its first step in the second functional, once it is predicted to gain under 4 meV more in the first or 8 meV in the second, and that gain is counted. One that runs out of steps may have up to 50 meV left. The size correction (after Kumagai and Oba) uses a static permittivity of 12.4 to 15.9 by axis. Of two sites it is on the one that is lowest at a charge of −1, by 0.12 eV in PBEsol. Its other charges were started only there, and on another site its levels may differ.", "N₂ is taken as no richer than at 1000 K and 1 bar, and all else is at 0 K.", "Only the nearest neighbours are listed, so longer bonds may be left out.", "The remaining notes are on the crystal's structure and ground state.", "r²SCAN+rVV10 puts Cu's and Ag's filled d levels too high, so such a compound's gap is typically 0.6 to 1.1 eV too narrow, and can close."], "caution": "Some of these results are doubtful; see the notes after them.", "values": {"host_band_gap_eV": 1.78, "stable_charges": [0, -1], "further_charges_may_be_stable": true, "transition_levels": [{"charges": "0/-1", "above_valence_band_eV": 0.4, "below_conduction_band_eV": 1.38, "kind": "hole localised at the defect"}], "formation_energy_with_fermi_level_at_valence_band_top_eV": {"0": 2.87, "-1": 3.27}, "formation_energy_with_fermi_level_in_mid_gap_eV": 2.38, "growth_for_these_energies": {"favours_the_defect": "most", "chemical_potentials_from_elements_at_0_K_eV": {"N": -1.03, "Se": -1.24}, "in_equilibrium_with": ["elemental Cu", "N₂ gas at 1000 K and 1 bar", "solid BaY₂Se₄ from the Materials Project", "solid BaSe from the Materials Project"]}, "unpaired_electrons": {"0": 1, "-1": 0}}, "structure": {"cell": {"a": 4.148, "b": 13.908, "c": 10.591}, "sites": [["Ba", "4c", 0, 0.2538, 0.25], ["Y", "4a", 0, 0, 0], ["Cu", "4c", 0, 0.533, 0.25], ["Se", "4c", 0, 0.9321, 0.25], ["Se", "8f", 0, 0.3648, 0.5616]], "relaxed_in": "r²SCAN+rVV10", "starting_structure": "a calculated one from the Materials Project"}, "ground_state": {"method": "r²SCAN+rVV10", "program": "our DFT code", "energy_above_hull_meV_per_atom": 0, "magnetic_order": "none"}, "notes_on_the_results": {"notes": ["Aligned by the mean electrostatic potential, HSE06's valence-band top lies 0.50 eV below r²SCAN+rVV10's, and its conduction-band bottom 0.09 eV above r²SCAN+rVV10's, whose gap is 1.19 eV with the supercell's settings. Unless it is said below, a deep level stays put while those edges move, so its depth changes by that edge's shift.", "At the level (0/−1) the hole is localised on and around one Cu (one with 1 N and 3 Se neighbours). Its energy is taken from the orbital that it empties, in the distorted cell with that orbital filled, since r²SCAN would spread it out, and moves with the valence-band top from r²SCAN to HSE06. In our tests holes that spread this far over their neighbours came out 0.2 to 0.3 eV too deep in a cell of the usual size. It isn't known whether the defect can turn positive, since no starting structure put a second hole into the first one's distortion.", "At a charge of −1, it has 2 Cu at 2.09 Å, 2 Y at 2.33 Å and 2 Ba at 3.15 Å, where Se had 2 Cu at 2.50 Å, 2 Y at 2.81 Å and 2 Ba at 3.23 Å. At a charge of 0 the defect has the localised hole. 28% of its orbital is on one Cu, with 28% on another Cu and 18% on one N nearby. The first Cu's bond to N, of 2.09 Å, shortens by 0.13 Å, and its 3 bonds to Se, of 2.48 to 2.71 Å, change by between −0.12 and +0.05 Å.", "The following capture's numbers are only for information, and aren't settled, since the carrier is loosely trapped, and in GaN such a one's emission came out 0.8 eV too low. At a charge of 0 the defect can capture an electron from the conduction-band bottom, which frees 1.38 eV. The atoms then move, by 3.7 amu^½ Å in mass-weighted distance, and give 0.49 eV to phonons, so the emission peaks at 0.89 eV. Of that relaxation, 0.14 eV is the correction for the cell's size, mostly for the ions' polarisation beyond it. The motion and its forces are only those within the cell. By the forces that set off that motion, the phonons' mean energy is 23 meV, and so the Huang–Rhys factor is 21. That makes the band 0.25 eV wide at half its height in the cold, and 0.39 eV at 300 K. The two states' parabolas cross 0.41 eV up, which is the classical barrier to capture without light. Any error in HSE06's gap passes into these energies.", "With the Fermi level at the valence-band top, the formation energy is 4.03 eV at a charge of +1. By these runs that charge is never stable, and in a larger cell the defect may not keep it."]}, "run_times": {"this_property": ["Our DFT code, r²SCAN single point, 2 runs (12 atoms): 16 s (144 k-points) and 19 s (48 k-points) on 4 vCPUs (AMD EPYC).", "Our DFT code, r²SCAN single point with band energies, 2 runs (12 atoms, 48 k-points): 17 s (bands at 8 k-points) and 29 s (bands at 52 k-points) on 4 vCPUs (AMD EPYC).", "Our DFT code, HSE06 single point with band energies (12 atoms, 81 k-points, bands at 2 k-points): 4.0 min on 16 vCPUs (AMD EPYC).", "Our DFT code, r²SCAN single point with band energies (12 atoms, 96 k-points, bands at 4 k-points): 18 s on 4 vCPUs (AMD EPYC).", "Our DFT code, r²SCAN DFPT Γ-point phonons, permittivity and Born charges with their ground state (12 atoms, 96 k-points, further k-points of its own for the field's response): 79 s on 16 vCPUs (AMD EPYC).", "pydefect, finite-size charge corrections, 16 runs: 2 to 4 s each on 4 vCPUs (AMD EPYC), summing to 45 s.", "Its runs, timed or not, include those on the perfect crystal, and any on an element, but not those behind its hull of competing phases."]}}